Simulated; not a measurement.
{"formula": "Pb4Fe3O8Br", "space_group": "P4/mmm", "property": "magnetic ground state among collinear orders", "method": {"name": "r²SCAN+U (U = 2.5 eV on Fe)", "program": "dft", "known_error": "On oxides and halides with a U in our tests, it told rightly whether a magnet has a net moment or is an antiferromagnet in 158 of 184, missed measured ordered moments by 0.3 μB on average, and gave an order to 10 of 11 that really have none. Its competing phases and elements may have used one too. Put on one zero, their energies agreed within 0.13 meV per atom in nine of ten, but about one magnetic run in fifty ended in another state."}, "notes": ["The moments are spins alone, and a site's is that within a sphere whose radius is about 0.4 of its atom's shortest bond.", "A label such as Fe1 counts that element's sites, in the structure's order.", "The values with spin–orbit coupling rest on a further run, with no atom moved and the spins started along c. All the others leave it out.", "In our tests on oxides, the gap in r²SCAN with a U missed measured ones by 0.5 eV on average, and was about as often too wide as too narrow.", "With spin–orbit coupling a gap in r²SCAN+U is usually too narrow, so it needn't be nearer the real one than the gap without."], "caution": "Some of these results are doubtful; see the notes after them.", "values": {"magnetic_order": "antiferromagnetic", "kind_of_order_is_decided_in_this_method": true, "net_moment_μB_per_formula_unit": 0.0, "site_moments_μB": {"Fe1": [3.88, -3.88], "Fe2": [3.75, -3.75], "O2": [0.12, -0.12]}, "with_spin_orbit": {"sizes_of_spin_moments_μB": {"Fe": {"from": 3.75, "to": 3.88}}}, "without_it_on_the_same_k_points": {"sizes_of_spin_moments_μB": {"Fe": {"from": 3.75, "to": 3.88}}}, "list_of_orders": [{"order": "the ground state's order (spins opposed in all of the Fe1–Fe2 pairs at 3.94 Å, all of the Fe1–Fe1 pairs at 3.94 Å, all of the Fe2–Fe2 pairs at 3.94 Å and all at 7.85 Å)", "energy_meV_per_magnetic_atom": -256}, {"order": "spins opposed in all of the Fe1–Fe2 pairs at 3.94 Å, all of the Fe1–Fe1 pairs at 3.94 Å, all of the Fe2–Fe2 pairs at 3.94 Å and none at 7.85 Å", "energy_meV_per_magnetic_atom": -256}, {"order": "spins opposed in all of the Fe1–Fe2 pairs at 3.94 Å, half of the Fe1–Fe1 pairs at 3.94 Å, half of the Fe2–Fe2 pairs at 3.94 Å and none at 7.85 Å", "energy_meV_per_magnetic_atom": -185}, {"order": "parallel spins", "energy_meV_per_magnetic_atom": 0}]}, "structure": {"cell": {"a": 3.933, "c": 15.661}, "sites": [["Pb", "2g", 0, 0, 0.1131], ["Pb", "2g", 0, 0, 0.3704], ["Fe", "1c", 0.5, 0.5, 0], ["Fe", "2h", 0.5, 0.5, 0.2499], ["O", "2f", 0, 0.5, 0], ["O", "2h", 0.5, 0.5, 0.1311], ["O", "4i", 0, 0.5, 0.2811], ["Br", "1d", 0.5, 0.5, 0.5]], "relaxed_in": "r²SCAN+U (U = 2.5 eV on Fe)", "starting_structure": "a calculated one from the Materials Cloud three-dimensional crystals database, as copied in the data set Massive Atomic Diversity"}, "ground_state": {"method": "r²SCAN+U", "program": "dft", "energy_above_hull_meV_per_atom": 22}, "notes_on_the_results": {"notes": ["By their coarse meshes of k-points, the list's energies can be several meV off.", "Spins are opposed in all of the Fe1–Fe2 pairs at 3.91 Å and in all of the Fe1–Fe1 pairs at 3.93 Å. The pairs that O bridges at over 140° are Fe–O–Fe at 3.91 Å (180°) and 3.93 Å (152 to 180°), all opposed.", "This is the lowest state found from 14 collinear starts. The list's distances and energies, per Fe, are from rougher runs with fewer k-points, on the structure relaxed from parallel spins. With the two compared states relaxed and with the full k-points, this state lies 261 meV per Fe below parallel spins. In rougher runs, whose k-points may differ, another magnetic order has nearly the lowest one's energy, and a gap in r²SCAN+U that is about 0.3 eV narrower. The list leaves out further states, from −185 up.", "The ground state's band edges weren't searched for again with spin–orbit coupling, so its gap with that may be too wide."]}}